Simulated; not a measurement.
{"formula": "BaZn(BO3)F", "space_group": "P-6", "property": "surface energy and band edges", "of": {"face": "(1 1 -2 0)", "terminations": ["O, with O at 0.18 Å and BaZnBF at 0.78 Å beneath it as cut", "O, with BaZnBF at 1.37 Å beneath it as cut"]}, "method": {"name": "r²SCAN on a slab, with HSE06 for the band edges that are marked so", "program": "dft", "known_error": "In our tests on ten faces, ionisation energies were on average 0.4 eV off in HSE06 and 0.8 in r²SCAN, and up to 1.1 and 1.7 too low (MgO), and seven faces' affinities 0.3 and 0.4 eV off on average, and up to 0.9 and 1.2; the surface energy is untested."}, "notes": ["The band edges are the crystal's own, and leave out the face's states in the gap, which either side may hold.", "The cut breaks 10.6 Ba–O (2.79 Å), 5.3 Ba–F (2.92 Å) and 5.3 Zn–O (1.95 Å) bonds per nm², for the two new faces together.", "The slab's two sides differ, so its energy and stress are their means, and any pair of numbers is in the order of the terminations.", "The slab is bare and stoichiometric. A learned potential (PET-OMat) chose its cut and starting positions, from which r²SCAN relaxed it, with its middle held. A reconstruction may have been missed.", "The remaining notes are on the crystal's structure and ground state.", "The gap in r²SCAN is typically 20 to 30% too narrow, by our tests."], "caution": "Some of these results are doubtful; see the notes after them.", "values": {"mean_surface_energy_J_per_m2": 1.09, "ionisation_energy_eV": [6.59, 6.65], "electron_affinity_eV": [2.35, 2.4], "ionisation_energy_hse06_eV": [7.47, 7.52], "electron_affinity_hse06_eV": [1.99, 2.05], "filled_surface_states_above_valence_top_eV": 0.81, "empty_surface_states_below_conduction_bottom_eV": 0.18, "mean_tensile_surface_stress_averaged_over_directions_N_per_m": 0.3, "outer_atoms_move_out_from_slab_middle_A": [{"O": -0.56}, {"O": -0.77}]}, "structure": {"cell": {"a": 5.062, "c": 4.294}, "sites": [["Ba", "1a", 0, 0, 0], ["Zn", "1d", "1/3", "2/3", 0.5], ["B", "1f", "2/3", "1/3", 0.5], ["O", "3k", 0.3837, 0.074, 0.5], ["F", "1c", "1/3", "2/3", 0]], "relaxed_in": "r²SCAN", "starting_structure": "a measured one from the Crystallography Open Database", "slab": {"atoms": 49, "thickness_A": 17.7, "surface_cell": {"a": 4.29, "b": 8.77, "gamma": 90.0}}}, "ground_state": {"method": "r²SCAN", "program": "dft", "energy_above_hull_meV_per_atom": 8, "magnetic_order": "none"}, "notes_on_the_results": {"notes": ["Relaxing moves F atoms by up to 1.9 Å, so the values are of a face that has rearranged, and may no longer end as it was cut."]}, "run_times": {"this_property": ["The learned potential PET-OMat, first guess at the structure, which DFT may not use (7 atoms): 11 s on 4 vCPUs (AMD EPYC).", "The learned potential PET-OMat, screening and relaxations of candidate slabs, 5 runs (at most 128 atoms): from 1.8 min (1 face) to 7.8 min (12 faces) on 16 vCPUs, summing to 18 min.", "r²SCAN relaxation in a fixed cell, 5 runs (cell with vacuum): from 48 s (35 atoms, 8 k-points, 9 steps) to 98 s (77 atoms, 6 k-points, 11 steps) on 16 vCPUs (AMD EPYC), summing to 5.7 min.", "r²SCAN single point, 13 runs: from 17 s (49 atoms, 4 k-points, cell with vacuum) to 7.1 min (84 atoms, 54 k-points, cell with vacuum) on 16 vCPUs (AMD EPYC), summing to 19 min.", "r²SCAN single point, 7 runs: from 9 s (7 atoms, 192 k-points) to 2.1 min (7 atoms, 2,430 k-points) on 4 vCPUs (AMD EPYC), summing to 4.0 min.", "r²SCAN single point with band energies, 2 runs (cell with vacuum): 76 s (49 atoms, 15 k-points, bands at 35 k-points) and 2.1 min (77 atoms, 12 k-points, bands at 20 k-points) on 16 vCPUs (AMD EPYC).", "r²SCAN single point with band energies (7 atoms, 80 k-points, bands at 1 k-point): 7 s on 4 vCPUs (AMD EPYC).", "HSE06 single point with band energies (7 atoms, 80 k-points, bands at 3 k-points): 10 s on 16 vCPUs (AMD EPYC).", "HSE06 single point, 2 runs (cell with vacuum): 7.4 min (35 atoms, 6 k-points) and 14 min (49 atoms, 4 k-points) on 16 vCPUs (AMD EPYC).", "Together these used 18 vCPU-hours.", "These runs were for 5 cuts of its faces together."]}}